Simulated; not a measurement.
{"step": "AlH(N(CH3)2)2* → AlH(N(CH3)2)* + N(CH3)2*", "face": "RuAl(110)", "about": "Part of a network of reactions for the thermal atomic layer deposition of RuAl on itself. The slab was cut from the crystal at rev-vdW-DF2's lattice (a = 2.993 Å), and is 6.3 Å thick, with its lowest 50% of atoms held and Al and Ru outermost. In rev-vdW-DF2 its surface energy is 42% above that of the lowest face that was tried, (100), at chemical potentials midway between those of the film's equilibria with its two neighbouring solids. In rev-vdW-DF2's tests of this slab with Cl, CO and an adatom, a finer k-mesh than the energies' moved an energy of adsorption by up to 0.007 eV (0.4%), a wider cell (where the site was the same) by 0.01 eV (0.6%), and more held layers by 0.05 eV (2.7%), where the percentages are of those energies' mean size. The clean slab has no moment in rev-vdW-DF2, but r²SCAN+rVV10 has a magnetic state that is 1 meV an atom lower, which isn't used.", "method": "Plane-wave PAW DFT in our DFT code. rev-vdW-DF2 made the structures and vibrations, from starts that learned potentials proposed, and r²SCAN+rVV10, optB88-vdW and RPBE are single points on those structures. optB88-vdW is close kin to rev-vdW-DF2, so their agreement shows little, and RPBE has no dispersion, so it binds large fragments too weakly. A star marks what is adsorbed. Each fragment is alone in its cell on a clean face, where a film that grows is crowded and rough. Energies are electronic, with no zero-point energy unless they say so. The slab is Al32Ru32, with its lowest 32 atoms held, in a cell of 1.01 nm² by 25 Å, with a dipole correction. Its k-mesh is 2×2 shifted for structures and 3×3 for energies, which are extrapolated from a Gaussian smearing of 0.2 eV. Each energy had a search for lower electronic states. rev-vdW-DF2's also tested for a magnet, and the other methods have spin only where it found one. Wavenumbers are with the slab held still, so by the reduced mass the stretch of a bond to one of its atoms is too low, by up to about half where that atom is much the lighter. Reactants and products are each at their lowest found, and apart, from runs that aren't among those timed here. Free molecules and solids were relaxed in rev-vdW-DF2 too, in cells and meshes of their own, and each method has one cutoff for them and the slab. Atoms count as bonded within 1.22 times the sum of their covalent radii plus 0.1 Å, and hollows of different stacking aren't told apart.", "search": "The learned potential PET-MAD began 18 scans and 40 guesses with the bonds half made, and refined the lowest, which it also tried at 24 other places. Another learned potential climbed from 32 copies of the lowest tops. DFT tried 4 of the lowest paths, and a lower one may exist. Moves between sites and conformers are taken to be faster than the step. One calculator jumped between all these structures, which is the likely cause of any warning on its trajectory's energy.", "known_errors": ["Against 15 barriers of small molecules on Ru, Rh, Ir and NiAl, derived from measurements (three are those of functionals that match molecular beams, one of them RPBE), the mean absolute error was 0.41 eV (46% of the mean size) in rev-vdW-DF2, 0.50 (55%) in r²SCAN+rVV10, 0.35 (39%) in optB88-vdW and 0.16 (18%) in RPBE. On average rev-vdW-DF2 put the 7 from the gas 0.56 eV (77%) too low, the 5 splittings on the surface 0.29 eV (31%) too low and the 3 recombinations 0.28 eV (22%) too high. In rev-vdW-DF2, 29 differences between them of over 0.2 eV (0.87 on average) were 58% off, and 86% had the right sign. So rev-vdW-DF2 missed our pass mark (0.2 eV and 25%, with differences under 50% off and 85% right in sign). RPBE met it. Trends between faces are barely tested. No measured case had a halogen, a precursor or a large ligand, or was on Mo or a silicide.", "In all 26 whole reactions that were checked against tabulated enthalpies (of metal halides, carbonyls and RuO₄), all four methods put the way from the gaseous precursor to the film too far uphill, by a mean 1.6 to 1.9 eV a molecule (47% to 57% of the mean size). Their spread doesn't show this error, and how it's shared among the steps is unknown.", "A random 162 steps were searched again on PET-MAD alone, about three times as hard and from another seed. In rev-vdW-DF2 its top was over 0.1 eV lower (about 14% of a typical barrier) in 24, and that much higher in 11. Only 10 of the lower ones were converged saddles that lead to the products, and those were at most 0.5 eV lower.", "As a test of the program alone, VASP made r²SCAN+rVV10 single points on the same structures for 1099 steps of smaller fragments without spin. Its barriers differed from our DFT code's by a mean 0.004 eV (0.6% of their mean size), and by at most 0.03."], "outcome": "The top is a saddle that was converged on DFT's forces, with a negative curvature along its mode. DFT relaxations from its two sides gave the structures before and after it. Those could stop at 0.05 eV/Å, so either may be a shelf and no true minimum.", "top_above_the_reactants_eV": {"rev-vdW-DF2": 0.6, "r²SCAN+rVV10": 0.61, "optB88-vdW": 0.59, "RPBE": 0.34, "range": "0.27 eV, 50% of their mean size (0.02 eV without RPBE)"}, "top_above_the_free_molecule_eV": {"rev-vdW-DF2": -2.88, "r²SCAN+rVV10": -3.31, "optB88-vdW": -2.81, "RPBE": -1.43, "range": "1.88 eV, 72% of their mean size (0.50 eV without RPBE)", "signs": "agree"}, "reaction_energy_eV": {"rev-vdW-DF2": 0.34, "r²SCAN+rVV10": 0.38, "optB88-vdW": 0.38, "RPBE": -0.04, "range": "0.42 eV, 147% of their mean size (0.04 eV without RPBE)", "signs": "differ, but only by RPBE's"}, "rates": {"about": "By transition-state theory, at kT/h over the highest in free energy of the top and the two sides, with no tunnelling, diffusion or count of equivalent paths. Where two fragments meet, a constant is per site, and is to be multiplied by both coverages. The adsorbate's atoms vibrate harmonically on a rigid slab, with imaginary modes and those under 50 cm⁻¹ raised to that, which understates the entropy of what is loosely bound.", "°C": [200, 300, 400], "forward": {"rev-vdW-DF2_zero_point_change_to_the_top_eV": 0.02, "rev-vdW-DF2_prefactor_over_the_top_at_300_°C_per_s": "8.8e+13", "log10_rate_constant_per_s": {"rev-vdW-DF2": [7.2, 8.5, 9.3], "r²SCAN+rVV10": [7.2, 8.4, 9.3], "optB88-vdW": [7.3, 8.6, 9.4], "RPBE": [10.0, 10.8, 11.3], "range": [2.8, 2.4, 2.0], "range_without_RPBE": [0.1, 0.2, 0.1]}}, "backward": {"rev-vdW-DF2_zero_point_change_to_the_top_eV": 0.0, "rev-vdW-DF2_prefactor_over_the_top_at_300_°C_per_s": "1.8e+12", "log10_rate_constant_per_s": {"rev-vdW-DF2": [9.5, 10.0, 10.3], "r²SCAN+rVV10": [9.7, 10.2, 10.5], "optB88-vdW": [10.0, 10.4, 10.6], "RPBE": [8.1, 8.9, 9.4], "range": [1.9, 1.5, 1.2], "range_without_RPBE": [0.5, 0.4, 0.3]}}, "from_the_gas": {"about": "Of an ideal gas that is trapped at every collision, and then either leaves or takes this step, on 15 sites a nm².", "collisions_per_site_and_s_at_10_Pa": [7500.0, 6800.0, 6300.0], "log10_chance_per_collision": {"rev-vdW-DF2": [0.0, 0.0, 0.0], "r²SCAN+rVV10": [0.0, 0.0, 0.0], "optB88-vdW": [0.0, 0.0, 0.0], "RPBE": [0.0, 0.0, 0.0], "range": [0.0, 0.0, 0.0], "range_without_RPBE": [0.0, 0.0, 0.0]}}}, "in_rev-vdW-DF2": {"apart": {"AlH(N(CH3)2)2*": "Al to 1 Al and 2 Ru; N to 1 Ru; H to 1 Ru", "AlH(N(CH3)2)*": "Al to 2 Al and 2 Ru; H to 1 Ru", "N(CH3)2*": "H to 1 Ru; N to 1 Al and 1 Ru"}, "along_the_path": {"before": {"eV_against_the_top_on_the_structures_mesh": -0.36, "parting_Al1–N15_Å": 1.93, "bonded": "Al to 2 Al and 2 Ru; N to 1 Al; H to 1 Ru"}, "top": {"eV_against_the_top_on_the_structures_mesh": 0.0, "parting_Al1–N15_Å": 2.25, "bonded": "Al to 2 Al and 2 Ru; N to 1 Al; H to 1 Ru"}, "after": {"eV_against_the_top_on_the_structures_mesh": -0.34, "parting_Al1–N15_Å": 3.33, "bonded": "Al to 2 Al and 2 Ru; H to 1 Ru (×2); N to 1 Al and 1 Ru"}}, "at_the_top": {"bonds_to_the_slab_Å": {"Al1–Ru(s)": [2.49, 2.54], "Al1–Al(s)": [2.57, 3.17], "N15–Al(s)": [2.1], "H20–Ru(s)": [1.69]}, "own_bonds_Å": {"Al1–N6": 1.8, "C2–N6": 1.45, "N6–C7": 1.45, "Al1–N15": 2.25, "C11–N15": 1.48, "N15–C16": 1.49, "Al1–H20": 1.9}, "bader_charge_e": 0.16, "bader_charges_e": {"Al1": 2.07, "C2": 0.35, "N6": -1.39, "C7": 0.35, "C11": 0.28, "N15": -1.33, "C16": 0.28}, "work_function_eV": {"clean": 4.91, "with_it": 4.22}, "d_band_centre_of_the_bonded_atoms_when_clean_eV": -0.83, "largest_move_of_a_slab_atom_Å": 0.11, "wavenumbers_cm-1": "95i 45 53 67 106 120 147 170 177 183 217 235 247 273 286 291 309 374 386 398 465 633 806 859 971 994 1054 1056 1070 1074 1106 1118 1159 1167 1251 1340 1381 1395 1399 1414 1418 1420 1425 1434 1447 1449 1466 1696 2615 2846 2852 2869 2879 2880 2882 2943 2971 2976 2979 2999", "structure_Å": "Al1 0.00 0.00 1.93; C2 -1.31 0.24 4.47; H3 -1.00 -0.16 5.46; H4 -1.95 -0.51 3.99; H5 -1.93 1.14 4.67; N6 -0.16 0.55 3.64; C7 0.69 1.57 4.22; H8 0.13 2.51 4.41; H9 1.12 1.24 5.19; H10 1.52 1.82 3.55; C11 2.87 -1.15 2.57; H12 3.52 -2.00 2.80; H13 3.42 -0.43 1.89; H14 2.69 -0.57 3.50; N15 1.59 -1.59 1.96; C16 1.00 -2.57 2.91; H17 1.65 -3.45 3.02; H18 0.01 -2.90 2.56; H19 0.86 -2.09 3.90; H20 -1.36 -1.30 1.70; Al(s) -2.03 1.50 0.01; Al(s) 1.35 -0.97 -0.02; Ru(s) 0.58 1.55 0.00; Ru(s) -1.30 -0.98 0.04"}}, "notes": ["No barrier was sought between the gas and its adsorbed state."], "run_times": ["a search for a fragment's poses with the learned potential PET-MAD (84 atoms): 534 s on 16 vCPUs (AMD EPYC).", "a search for a step's saddles with the learned potential PET-MAD (84 atoms): 1,162 s on 16 vCPUs (Intel Xeon).", "rev-vdW-DF2 search for a saddle and its ends in our DFT code, with the learned potential PET-MAD choosing the steps, 2 runs (84 atoms): 408 to 638 s each on 16 vCPUs (AMD EPYC).", "rev-vdW-DF2 relaxation of a slab in our DFT code (64 atoms): 22 s on 16 vCPUs (AMD EPYC).", "rev-vdW-DF2 single point on a slab in our DFT code, with a search for lower electronic states, 3 runs (64 to 84 atoms): 15 to 615 s each on 16 vCPUs (AMD EPYC, Intel Xeon).", "r²SCAN+rVV10 single point on a slab in our DFT code, with a search for lower electronic states, 2 runs (64 to 84 atoms): 83 to 202 s each on 16 vCPUs (AMD EPYC, Intel Xeon).", "optB88-vdW single point on a slab in our DFT code, with a search for lower electronic states, 2 runs (64 to 84 atoms): 29 to 30 s each on 16 vCPUs (AMD EPYC).", "RPBE single point on a slab in our DFT code, with a search for lower electronic states, 2 runs (64 to 84 atoms): 24 to 108 s each on 16 vCPUs (AMD EPYC, Intel Xeon).", "searches for saddles and their ends with a learned potential, and not DFT (84 atoms): 20 s on one shared H100.", "rev-vdW-DF2 force constants of an adsorbate by finite differences in our DFT code, 4 runs (84 atoms): 308 to 1,220 s each on 16 vCPUs (AMD EPYC, Intel Xeon)."]}